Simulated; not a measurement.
{"formula": "KTl2InF6", "space_group": "I4/m", "property": "lattice thermal conductivity", "of": {"temperature_K": 300}, "method": {"name": "harmonic phonons by finite displacements in r²SCAN", "program": "Our DFT code for the forces and phonopy 4.13 for the interpolation, with our own scripts for the force constants and sums", "known_error": "In our tests of r²SCAN, 11 of 136 crystals with a measured structure had an imaginary mode, and in 7 crystals whose lowest mode was at 20i to 73i cm⁻¹, VASP's lay within 9 cm⁻¹ of it."}, "notes": ["Wavevectors q are in the reciprocal axes of the conventional cell.", "The vibrations are calculated without spin–orbit coupling, which can shift them with such heavy atoms.", "The remaining notes are on the crystal's structure and ground state.", "Without spin–orbit coupling, the gap in r²SCAN of a halide of Tl or Pb is typically about 10% too narrow.", "With spin–orbit coupling a gap in r²SCAN is usually too narrow, so it needn't be nearer the real one than the gap without."], "caution": "Some of these results are doubtful; see the notes after them.", "values": {"conductivity_W_per_m_K": null}, "structure": {"cell": {"a": 6.312, "c": 9.26}, "sites": [["K", "2a", 0, 0, 0], ["Tl", "4d", 0, 0.5, 0.25], ["In", "2b", 0, 0, 0.5], ["F", "4e", 0, 0, 0.2751], ["F", "8h", 0.2059, 0.3508, 0]], "relaxed_in": "r²SCAN", "starting_structure": "a calculated one, made by putting other elements into a structure from the Materials Project or the Crystallography Open Database and relaxing it with the learned potential PET-OMat"}, "ground_state": {"method": "r²SCAN", "program": "our DFT code", "energy_above_hull_meV_per_atom": 0, "magnetic_order": "none"}, "notes_on_the_results": {"notes": ["No conductivity was calculated, since the Boltzmann equation needs every phonon to be real.", "There are imaginary modes at 4 of the 4 wavevectors that were calculated. The lowest calculated mode is 42i cm⁻¹ at q = (1/2, 1/2, 0). It has 100% of its kinetic energy on F. F moves furthest. So the crystal would distort at 0 K, unless zero-point motion prevents it. Heat can make such a structure stable, which harmonic phonons can't show."]}, "run_times": {"this_property": ["Our DFT code, r²SCAN single point, 45 runs: from 9 s (10 atoms, 4×4×4 k-mesh) to 47 s (20 atoms, 32 k-points) on 4 vCPUs (Intel Xeon), summing to 21 min.", "Our DFT code, r²SCAN DFPT permittivity and Born charges with their ground state (10 atoms, 4×4×4 k-mesh, further k-points of its own for the field's response): 10 s on 16 vCPUs (Intel Xeon).", "phonopy, phonon spectrum and thermal properties from given force constants (10 atoms): 5 s on 4 vCPUs (AMD EPYC).", "phonopy, phonon density of states from given force constants (10 atoms): 3 s on 4 vCPUs (AMD EPYC).", "Together these used 89 vCPU-minutes."]}}